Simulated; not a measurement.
{"formula": "Sr2PtH6", "space_group": "Cmce", "property": "band gap", "method": {"name": "HSE06, without phonons or spin–orbit coupling, but for the values that name the coupling", "program": "dft", "known_error": "In our tests on nine compounds of Pd, Pt or Ir without moments, none an oxide, fluoride or chloride, HSE06 missed the measured gap by 0.3 eV on average, either way."}, "notes": ["HSE06's band edges were sought on its k-mesh, at points where the ground state's bands lie at or near their edges, and where its own levels pointed to a narrower gap. So a place that symmetry doesn't fix is usually taken from those bands, and is only rough.", "The change that spin–orbit coupling makes to the gap is from HSE06 made self-consistent with it.", "Coordinates of k are in the reciprocal axes of the conventional cell."], "structure": {"cell": {"a": 13.767, "b": 5.621, "c": 5.621}, "sites": [["Sr", "8d", 0.3544, 0, 0], ["Pt", "4a", 0, 0, 0], ["H", "8d", 0.1199, 0, 0], ["H", "8e", 0.25, 0.2494, 0.25], ["H", "8f", 0, 0.2119, 0.7878]], "relaxed_in": "r²SCAN", "starting_structure": "a calculated one from the Materials Project"}, "values": {"band_gap_eV": 2.05, "gap_type": "indirect", "valence_top_at": "near k = (0.06, 0.03, 0.43)", "conduction_bottom_at": "near k = (0, 0.46, 0)", "least_direct_gap_eV": 2.11, "least_direct_gap_at": "near k = (0, 0.46, 0)", "band_gap_with_spin_orbit_eV": 2.01, "least_direct_gap_with_spin_orbit_eV": 2.06}, "ground_state": {"method": "r²SCAN", "program": "dft", "energy_above_hull_meV_per_atom": 0, "band_gap_eV": 1.52, "band_gap_with_spin_orbit_eV": 1.47, "magnetic_order": "none"}, "run_times": {"this_property": ["HSE06 single point with band energies, 3 runs (18 atoms): from 7 s (48 k-points, bands at 1 k-point) to 11 s (3×3×3 k-mesh, bands at 3 k-points) on 16 vCPUs (Intel Xeon), summing to 29 s.", "HSE06+SOC single point with band energies (18 atoms, 3×3×3 k-mesh, bands at 3 k-points): 38 s on 16 vCPUs (AMD EPYC).", "Together these used 18 vCPU-minutes."]}}